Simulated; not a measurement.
{"formula": "CoSi", "space_group": "P2_13", "property": "relaxed structure and ground state", "method": {"name": "AM05", "program": "VASP 6.6.1", "in_general": "The crystal is relaxed with density functional theory in VASP, a plane-wave PAW code, using AM05, a GGA functional, with spin. DFT starts from a learned potential's guess (PET-MAD or PET-OMat) where that lies near the starting structure, and from the starting structure too where the guess goes far. A few collinear magnetic orders are tried wherever a moment survives, and the relaxation keeps the starting symmetry unless such an order lowers it. All this is at 0 K, for perfectly ordered crystals, without zero-point energy, spin–orbit coupling, a Hubbard U or long-range dispersion forces. VASP gives the energies, forces and stresses, and our own optimiser moves the atoms and the cell, with the stress corrected for the finite cutoff."}, "structure": {"cell": {"a": 4.378}, "sites": [["Co", "4a", 0.1039, 0.1039, 0.1039], ["Si", "4a", 0.4064, 0.4064, 0.4064]], "relaxed_in": "AM05", "starting_structure": "a measured one from the Crystallography Open Database", "before_relaxation": {"space_group": "P2_13", "cell": {"a": 4.438}, "sites": [["Co", "4a", 0.11, 0.11, 0.11], ["Si", "4a", 0.407, 0.407, 0.407]]}}, "values": {"volume_Å3_per_atom": 10.49, "density_g_per_cm3": 6.89, "formation_energy_eV_per_atom": -0.782, "band_gap_eV": 0.0, "magnetic_order": "none"}, "measured": ["Measured at an unlisted temperature: a = 4.438 Å (Boren, Arkiv foer Kemi, Mineralogi och Geologi, A 11, 1, 1933; COD 1010036). Cells that old were often given in kX units, and so may be 0.2% too short. The relaxed volume is 4.0% smaller. In the measured cell, the relaxed fractional coordinates put every atom within 0.05 Å of its measured place."], "notes_on_the_results": {"notes": ["Relaxed CoSi: space group P2_13, 8 atoms in the primitive cell, 10.49 Å³ per atom, 6.89 g/cm³", "Neighbours: Co has 7 Si (1 at 2.29, 3 at 2.31 and 3 at 2.40 Å) and 6 Co at 2.69 Å. Si has 7 Co (1 at 2.29, 3 at 2.31 and 3 at 2.40 Å) and 6 Si at 2.71 Å.", "Formation energy: −0.782 eV per atom, from ferromagnetic hcp Co (space group P6_3/mmc) and Si (space group Fd-3m).", "Magnetism: no moments. No lower state came from starting with parallel or opposed spins.", "Band gap (AM05): none, as the valence and conduction bands overlap, by at least 0.23 eV. The density of states at the Fermi level, averaged over about 0.1 eV, is 0.16 per eV per atom."]}, "run_times": {"this_calculation": ["The learned potential PET-OMat, first guess at the structure, which DFT may not use (8 atoms): 12 s on 4 vCPUs (AMD EPYC).", "VASP, AM05 single point, 6 runs (8 atoms): from 14 s (432 k-points, light settings) to 32 s (250 k-points, spin-polarised, light settings) on 16 vCPUs, summing to 2.4 min.", "VASP, AM05 single point, 4 runs (16 atoms, spin-polarised, light settings): from 1.7 min to 3.1 min (both of those: 216 k-points) on 32 vCPUs, summing to 9.6 min.", "The learned potential PET-OMat, finite-difference Hessian to precondition DFT's relaxation (8 atoms): 11 s on 4 vCPUs (AMD EPYC).", "VASP, AM05 relaxation (8 atoms, 250 k-points, 4 steps): 53 s on 16 vCPUs (Intel Xeon).", "VASP, AM05 single point with band energies (8 atoms, 9×9×9 k-mesh, bands at 351 k-points): 2.0 min on 16 vCPUs (AMD EPYC).", "Together these used 6.5 vCPU-hours."]}}